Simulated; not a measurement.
{"material": "A free film of rock salt (Fm-3m) AlN with (110) faces, 10 layers of cations thick, at its crystal's own lattice, bare", "series": ["A free film of AlN, about 1.5 nm thick, at its crystal's own lattice, bare. What changes is the phase and its face.", "A free film of a compound in the phase rock salt (Fm-3m) with (110) faces, 10 layers of cations thick, at its crystal's own lattice, bare. What changes is the compound.", "A free film of rock salt (Fm-3m) AlN with (110) faces, at its crystal's own lattice, bare. What changes is the thickness."], "method": "Plane-wave PAW DFT in VASP 6.6.1, with static nuclei and a 600 eV cutoff, on a neutral periodic film of Al10N10 with 14 Å of vacuum and a dipole correction. It was cut from the crystal's r²SCAN+rVV10 structure (indexed on a cell of 4.030, 4.030 and 4.030 Å at 90.0°, 90.0° and 90.0°), with a face of 2.850 × 4.030 Å at 90.0°. Energies are on a 5×2 k-mesh that is shifted off Γ. Levels are on a 6×4 one with Γ, which can miss a band's edge, and so are HSE06's energies, as differences from r²SCAN+rVV10's. One-shot HSE06 is HSE06's energy and levels on r²SCAN+rVV10's orbitals, without self-consistency. There is no vibrational energy, substrate or electrode. The learned potential PET-MAD, with an electrostatic term of ours, relaxed 96 arrangements of a face on 1 cut between the layers of cations, with the inside held, and then 10 whole films. It also relaxed 8 starts made from the forms that like films take at another thickness or strain, in a smaller cell or in a like compound. With steps from PET-MAD, r²SCAN+rVV10 relaxed 1 structure. No larger cell was searched, and no other phase unless this film or a like one fell into it. Every atom was free, with no symmetry. The other functionals' values are single points on that structure and on its crystal's. By our own marks, a film keeps its phase if at most a twentieth of its middle layers' bonds break, as few are new, and as vectors they lie within 0.35 Å of the crystal's on average. A bond that moves by over 1.2 Å counts as broken.", "known_errors": ["r²SCAN+rVV10's bare surface energies, as means over Wulff shapes, against 17 measured on oxides, nearly all by calorimetry on powders: 28% off on average (our mark is 25%), and 7 are too large in size; the changes between them are 79% off (mark 50%), and 37 of 49 go the right way. This missed our marks. The measurements disagree too: monoclinic ZrO2 has 3.45 J/m² by its heat of solution (Radha et al., 2009), and 1.93 by that of adsorbing water (Drazin and Castro, 2015).", "r²SCAN+rVV10's shifts of the outer atoms, against 18 from diffraction on TiO2, Al2O3, MgO and ZnO: 64% off on average (our mark is 40%), and 12 are too large in size; 16 of 18 have the right sign. This missed our marks.", "The crystals' ionisation energies in HSE06, one-shot or self-consistent, against 9 from photoemission on oxides and GaN: 7% off on average (our mark is 10%), and 3 are too large in size; the changes between them are 71% off (mark 50%), and 24 of 27 go the right way. This missed our marks.", "A search with twice the effort, from another seed, found a lower form, by over 0.02 J/m², in 0 of 40 bare films that keep their phase. The largest gain was 0.00 J/m², or 0% of their mean surface energy.", "The records give the forms so found, but a film with no such start may have missed as much.", "In PBEsol, Quantum ESPRESSO's energies for each area differ from VASP's by 1.1% on average, in 82 of our bare films.", "On average over the 39 of our bare AlN films that had both, one-shot HSE06 differs from self-consistent HSE06 by 0.2% in the energy for each area, +0.12 eV (+1.9%) in the ionisation energy and +0.01 eV (+0.3%) in the gap."], "thickness_at_the_crystal's_density_nm": 1.42, "r²SCAN+rVV10_phase": "Of the 36 bonds that its middle has as cut, it has broken 0, and it has made 0 new. As vectors they lie 0.03 Å from the crystal's. The coordination there is 6.0. So it keeps its phase.", "energies": {"about": "The film's energy over that of its crystal, for the area of its two faces, so it's their mean.", "surface_energy_J_per_m2": {"r²SCAN+rVV10": 3.817, "r²SCAN": 3.549, "PBEsol": 3.426, "LDA": 3.592, "one-shot HSE06": 3.528, "HSE06": 3.52, "spread_as_percent_of_the_main_value": 10}, "the_compound's_usual_phase": "wurtzite (P6₃mc)", "the_film's_energy_over_that_phase's_crystal_meV_per_cation": {"r²SCAN+rVV10": 836.2, "r²SCAN": 839.7, "PBEsol": 698.2, "LDA": 702.9, "one-shot HSE06": 820.1, "HSE06": 817.9}, "its_own_crystal's_part_of_that_meV_per_cation": {"r²SCAN+rVV10": 289.1, "r²SCAN": 331.0, "PBEsol": 207.2, "LDA": 188.1, "one-shot HSE06": 314.4, "HSE06": 313.3}}, "r²SCAN+rVV10_stress": {"about": "The film's stress beyond its crystal's, as the mean of its two faces. It's positive where a face would shrink, and x is along the cell's first axis.", "surface_stress_N_per_m": {"xx": -8.64, "yy": 10.99, "xy": 0.01}}, "levels_eV": {"the_top's_vacuum_over_the_bottom's": {"r²SCAN+rVV10": -0.01, "r²SCAN": -0.01, "PBEsol": -0.01, "LDA": -0.01, "HSE06": -0.01}, "about_the_edges": "Against the vacuum beside each face. The film's own edges are its last filled and first empty levels, wherever in the film they lie. The crystal's edges are those of the bulk, placed by the mean potential at the middle layers' cations, so they leave out surface states and confinement.", "the_film's_own_edges": {"r²SCAN+rVV10": {"top": {"ionisation_energy": 4.75, "electron_affinity": 3.15}, "bottom": {"ionisation_energy": 4.75, "electron_affinity": 3.15}, "gap": 1.6}, "one-shot HSE06": {"top": {"ionisation_energy": 5.38, "electron_affinity": 2.96}, "bottom": {"ionisation_energy": 5.39, "electron_affinity": 2.97}, "gap": 2.42}, "HSE06": {"top": {"ionisation_energy": 5.19, "electron_affinity": 2.79}, "bottom": {"ionisation_energy": 5.2, "electron_affinity": 2.8}, "gap": 2.4}}, "the_crystal's_edges": {"r²SCAN+rVV10": {"top": {"ionisation_energy": 5.51, "electron_affinity": -0.05}, "bottom": {"ionisation_energy": 5.52, "electron_affinity": -0.04}, "gap": 5.56}, "one-shot HSE06": {"top": {"ionisation_energy": 6.06, "electron_affinity": 0.08}, "bottom": {"ionisation_energy": 6.07, "electron_affinity": 0.09}, "gap": 5.98}, "HSE06": {"top": {"ionisation_energy": 5.81, "electron_affinity": -0.25}, "bottom": {"ionisation_energy": 5.82, "electron_affinity": -0.24}, "gap": 6.07}}}, "r²SCAN+rVV10_structure": {"about": "Coordinations are Hoppe's effective ones, with their weighted bond lengths. An anion's charge is Bader's, with its hydrogens'. A face's anions are those down to 1.2 Å under its outer layer of cations.", "space_group_within_0.05_A": "Pmmn", "its_cut_leaves_two_like_faces": true, "the_crystal": {"coordination": 6.0, "bond_A": 2.015, "bader_charge_e": 2.48, "anions": ["1 N on 6 cations at 2.01 Å, -2.48 e"]}, "layers_of_cations_from_the_top": {"coordination": [3.9, 5.7, 6.0, 6.0, 6.0, 6.0, 6.0, 6.0, 5.8, 3.9], "bond_A": [1.957, 1.995, 2.016, 2.013, 2.015, 2.015, 2.013, 2.016, 1.995, 1.957], "bader_charge_e": [2.29, 2.46, 2.47, 2.47, 2.47, 2.47, 2.47, 2.47, 2.46, 2.29]}, "spacings_between_them_A": [1.201, 1.553, 1.372, 1.453, 1.404, 1.453, 1.372, 1.553, 1.202], "their_changes_from_the_crystal's_percent": [-15.7, 9.0, -3.7, 2.0, -1.4, 2.0, -3.7, 9.0, -15.7], "each_face's_anions_and_any_foreign_ones_inside": {"top": ["1 N on 4 cations at 1.97 Å, -2.27 e"], "bottom": ["1 N on 4 cations at 1.97 Å, -2.27 e"]}, "cell_A": [[2.85, 0.0, 0.0], [0.0, 4.03, 0.0], [0.0, 0.0, 26.7]], "fractional_positions": {"N": "0.9948 0.5026 0.7387; 0.4949 0.0026 0.6874; 0.9951 0.5026 0.6331; 0.4951 0.0026 0.5802; 0.9951 0.5026 0.5266; 0.4951 0.0026 0.4734; 0.9952 0.5026 0.4198; 0.4951 0.0026 0.3669; 0.9949 0.5026 0.3126; 0.4949 0.0026 0.2613", "Al": "0.9949 0.0026 0.7353; 0.4948 0.5026 0.6903; 0.9951 0.0026 0.6321; 0.4952 0.5025 0.5807; 0.9952 0.0025 0.5263; 0.4952 0.5025 0.4737; 0.9953 0.0025 0.4193; 0.4952 0.5026 0.3679; 0.9949 0.0025 0.3097; 0.4949 0.5026 0.2647"}}, "run_times": ["a crystal's r²SCAN+rVV10 relaxation in VASP, with steps from PET-MAD, 2 runs (2 to 4 atoms): 84 to 162 s each on 8 vCPUs (AMD EPYC).", "a search of the faces with the learned potential PET-MAD, 2 runs (20 atoms): 117 to 204 s each on 16 vCPUs (AMD EPYC).", "a film's r²SCAN+rVV10 relaxation in VASP, with steps from PET-MAD (20 atoms): 278 s on 16 vCPUs (AMD EPYC).", "relaxations with the learned potential PET-MAD, 2 runs (20 atoms): 31 to 59 s each on 8 vCPUs (AMD EPYC, Intel Xeon).", "a film's single points in VASP, in r²SCAN+rVV10, r²SCAN, PBEsol and the LDA, with Bader's charges by critic2 (20 atoms): 187 s on 16 vCPUs (Intel Xeon).", "a film's one-shot HSE06 single point in VASP, after one in r²SCAN+rVV10 (20 atoms): 200 s on 16 vCPUs (AMD EPYC).", "a film's HSE06 single point in VASP, after one in r²SCAN+rVV10 (20 atoms): 721 s on 32 vCPUs (AMD EPYC).", "a crystal's single points in VASP, in r²SCAN+rVV10, r²SCAN, PBEsol and the LDA, with Bader's charges by critic2, 3 runs (2 to 4 atoms): 77 to 229 s each on 8 vCPUs (AMD EPYC).", "a crystal's one-shot HSE06 single point in VASP, after one in r²SCAN+rVV10, 3 runs (2 to 4 atoms): 55 to 73 s each on 8 vCPUs (AMD EPYC).", "a crystal's HSE06 single point in VASP, after one in r²SCAN+rVV10, 3 runs (2 to 4 atoms): 232 to 517 s each on 16 vCPUs (AMD EPYC)."]}